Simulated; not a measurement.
{"formula": "RbBBr3", "space_group": "Pnnm", "property": "electric field gradients and quadrupole couplings", "method": {"name": "r²SCAN+rVV10", "program": "dft", "known_error": "In our tests on 74 crystals, 83 quadrupole couplings of various elements lay typically 10% from the measured ones, and within 25% four times in five, though small ones can be far off."}, "notes": ["The gradients are for atoms at rest. Vzz is the tensor's principal value of largest size. A coupling is the size of eQVzz/h, for the isotope's tabulated quadrupole moment Q (Stone, IAEA, INDC(NDS)-0833, 2021). A site's number counts its element's sites in the structure's order.", "The remaining notes are on the crystal's structure and ground state.", "The gap of a halide in r²SCAN+rVV10 is typically 25 to 35% too narrow, by our tests."], "structure": {"cell": {"a": 7.623, "b": 10.371, "c": 7.153}, "sites": [["Rb", "4g", 0.0153, 0.248, 0], ["B", "4g", 0.4081, 0.5461, 0], ["Br", "4g", 0.4683, 0.7398, 0], ["Br", "8h", 0.2449, 0.0101, 0.268]], "relaxed_in": "r²SCAN+rVV10", "starting_structure": "a calculated one from the Alexandria database"}, "values": {"sites": {"Rb": {"Vzz_1e21_V_per_m2": 1.16, "asymmetry": 0.63, "isotope": "87Rb", "quadrupole_coupling_size_MHz": 3.75, "highest_NQR_line_MHz": 2.0}, "B": {"Vzz_1e21_V_per_m2": -2.36, "asymmetry": 0.01, "isotope": "11B", "quadrupole_coupling_size_MHz": 2.31, "highest_NQR_line_MHz": 1.16}, "Br1": {"Vzz_1e21_V_per_m2": 41.1, "asymmetry": 0.01, "Vzz_axis": "towards a neighbouring B", "isotope": "79Br", "quadrupole_coupling_size_MHz": 307, "highest_NQR_line_MHz": 153}, "Br2": {"Vzz_1e21_V_per_m2": 40.9, "asymmetry": 0.01, "Vzz_axis": "towards a neighbouring B", "isotope": "79Br", "quadrupole_coupling_size_MHz": 305, "highest_NQR_line_MHz": 153}}}, "ground_state": {"method": "r²SCAN+rVV10", "program": "dft", "energy_above_hull_meV_per_atom": 6, "magnetic_order": "none"}, "notes_on_the_results": {"notes": ["By Löwdin's projections, Br1's p orbital along the axis of Vzz holds 1.46 electrons, and the two across it 1.92 each on average; Br2's p orbital along the axis of Vzz holds 1.46 electrons, and the two across it 1.92 each on average. These counts move charge from anions to cations, so they compare only between sites with like neighbours, and to about 0.03 electron. In our tests such counts followed large changes of a gradient, but not always those of about 10%.", "The remaining notes are on the crystal's structure and ground state.", "The crystal's relaxation began in space group P2_1/c with 20 atoms in the primitive cell, and ended within 0.03 Å of the higher symmetry of space group Pnnm."]}, "run_times": {"this_property": ["r²SCAN+rVV10 single point with electric field gradients (20 atoms, 72 k-points): 8 s on 16 vCPUs (AMD EPYC).", "r²SCAN+rVV10 single point (20 atoms, 72 k-points): 30 s on 16 vCPUs (Intel Xeon).", "Together these used 10 vCPU-minutes."]}}